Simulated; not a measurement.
{"defect": "As in place of Si", "place": "2.1 Å into the Si₀.₇₅Ge₀.₂₅ from interface 1, the (001) interface of Si₀.₇₅Ge₀.₂₅ under Si", "stack": "Si₀.₇₅Ge₀.₂₅ on Si(001)", "series": ["an impurity on one Si site of Si₀.₇₅Ge₀.₂₅ (at atom Si102) in a stack of Si₀.₇₅Ge₀.₂₅ on Si(001), by its element"], "model": "The clean cell has 240 atoms and is 12.2 × 12.2 Å in the plane. It repeats 17 Å of Si₀.₇₅Ge₀.₂₅ and 16 Å of Si, with no vacuum. The cell is a coherent (001) superlattice of 17 Å of Si₀.₇₅Ge₀.₂₅ and 16 Å of Si, with Si's r²SCAN lattice constant in the plane (a = 5.444 Å). The Si₀.₇₅Ge₀.₂₅ is compressed by 0.9%. The alloy is quasi-random, with nearly its mean composition in each plane, and its band edges are those of a small cell that was chosen to match larger random ones'. It was built from the ideal lattices, and r²SCAN relaxed its atoms and, with the alloy ordered, its period.", "method": "Plane-wave PAW DFT in our DFT code, with waves that fade out about a cutoff of 510 eV and end at 561, the one k-point (¼, ¼, ¼) and 0.01 eV of Gaussian smearing. The meta-GGA r²SCAN and the screened hybrid HSE06 each relaxed all the atoms, at a fixed lattice. The learned potential PET-MAD, which knows no charge, relaxed 46 starts near this site and proposed 10 forms. Rough neutral single points, and then the relaxed states' orbitals, suggested which charges could be stable with the Fermi level between about -0.2 and 1.1 eV on HSE06's scale below. No charge past ±4 was tried, nor past ±2 in a cell that differs from the clean one only by an O atom or an added H. r²SCAN relaxed the likeliest forms, and some that were built by rule, with the charge +1, 0 or −1. In each charge that it held, it also relaxed any new form among the lowest two that another learned potential found from those forms and 32 or more distortions. That search had two rounds, whose starts and forms are counted together, repeats included. The second had more and other distortions, and handed up to twice as many forms to r²SCAN. HSE06 relaxed the lowest of them and further starts, with the charge +1 or −1. Each charge's lowest state was then solved again, in every functional, with a free spin and a search for lower electronic states. A charge counts only if it stays at the defect. Its periodic images are removed by this study's own solution of Komsa and Pasquarello's model, with a Gaussian charge and a fitted dipole between layers of calculated permittivity, lined up at the far atoms. As a check, HSE06 relaxed each state again in a cell of twice the area, without that search. A layer's band edges are calculated apart, in the same functional on a k-mesh, and lined up by the potential at its inner atoms. They are the bulk material's, and lack a thin layer's confinement, though a monolayer's are those of the lone sheet. A crystal's have r²SCAN's shift from spin–orbit coupling, which nothing else has, and a glass's lie in the tails of its bands. No energy has vibrations or temperature.", "known_errors": "Against 10 measured levels of dangling bonds at Si and SiC under SiO₂, HSE06 was 0.58 eV off on average (28% of the gap). That failed our check, as it did no better between like cases than predicting no change. On Si its +1/0 levels were on average 0.31 eV too low (28%), and its 0/−1 levels 0.13 eV too high (12%). On SiC those of a C adatom over a second-layer C, which may not be the measured centre, were 2.01 eV too high (62%). Against 46 measured levels of main-group defects in bulk crystals, placed in the middle of such stacks' channels, HSE06 gave a value for 43, and was 0.13 eV off on average (7% of the gap). That missed our marks, but beat predicting no change between like cases. Against 24 measured levels of transition metals placed likewise, HSE06 was 0.18 eV off on average (13% of the gap). That passed our check. Against 7 measured valence offsets of heterojunctions, HSE06 was 0.12 eV off on average (23% of their size). That missed our marks, but beat predicting no change between like cases. HSE06's isotropic hyperfine couplings were a median of 22% from 9 measured ones. That missed our marks, but beat predicting no change between like cases. This stack's HSE06 barrier for holes from Si₀.₇₅Ge₀.₂₅ into Si, as a mean over its interfaces, is 0.04 eV (21%) over the median of 4 laboratories' measurements. A 4×4 k-mesh moved r²SCAN's formation energies of seven defects by up to 0.03 eV (about 1%) in a stack on Si that is 12 Å wide, and a Si vacancy's by 0.18 eV (about 5%) in one of 11 Å. The search for forms had one round unless the method says two, and it can miss a lower one, above all in a glass. After one round, a harder search put some charge over 0.1 eV lower in r²SCAN in 18 of 70 random defects, by 0.55 eV on average (19% of those formation energies) and up to 1.3. After two, a third round did so in 8 of 50 others, by 0.47 eV on average (23% of those formation energies) and up to 1.0. A state with fewer than two unpaired electrons had our DFT code's light search for lower electronic states, and its standard one lowered none of 180 such states. In 139 defects, VASP's r²SCAN levels on the same structures differed by 0.02 eV on average (0.8% of the first layer's HSE06 gap).", "notes": ["None of the other charges that were tried gave HSE06 a deep level in that range. This cell can't show a shallow level."], "conventions": "Edges, levels and orbitals count from each functional's own valence edge of Si₀.₇₅Ge₀.₂₅, where that layer comes nearest to the defect. A formation energy has the Fermi level there, and exchanges atoms with grey As and Si. A solid element has its r²SCAN structure, with rVV10 for As, a dense k-mesh, and no spin unless it's Cr, Mn, Fe, Co or Ni. Atoms keep their numbers in the clean stack. The near atoms' places count from the defect's centre, with z across the layers. Each is at its periodic image nearest that, so a bond may cross the cell's edge. An IAO charge is an atom's charge in our DFT code's intrinsic atomic orbitals.", "the_site_in_the_clean_stack_in_HSE06": {"atoms": [{"atom": "Si102", "bonds_angstrom": ["Si 2.354", "Si 2.360", "Si 2.360", "Si 2.360"], "bond_angles_degrees": [107.9, 108.9, 109.3, 110.1, 110.3, 110.4], "iao_charge": 0.0}]}, "band_edges_eV": {"HSE06": {"Si₀.₇₅Ge₀.₂₅": {"valence": 0.0, "conduction": 0.91}, "Si": {"valence": -0.26, "conduction": 0.86}}, "HISS": {"Si₀.₇₅Ge₀.₂₅": {"valence": 0.0, "conduction": 1.17}, "Si": {"valence": -0.28, "conduction": 1.12}}, "TASK": {"Si₀.₇₅Ge₀.₂₅": {"valence": 0.0, "conduction": 0.83}, "Si": {"valence": -0.25, "conduction": 0.76}}, "r²SCAN": {"Si₀.₇₅Ge₀.₂₅": {"valence": 0.0, "conduction": 0.57}, "Si": {"valence": -0.24, "conduction": 0.52}}, "G₀W₀ from HSE06, in the bulk crystal, on HSE06's scale, with no like correction to the defect's levels": {"known_error": "G₀W₀'s edges aren't shown to be better than the hybrids'. It has no vertex terms or vibrations, its gap of Si is 1.41 eV, or 26% over the 1.12 measured at room temperature, and a start from r²SCAN made seven crystals' gaps 6 to 15% narrower.", "Si₀.₇₅Ge₀.₂₅": {"valence": -0.55, "conduction": 0.62}, "Si": {"valence": -0.81, "conduction": 0.6}}}, "lowest held charges as the Fermi level rises through the gap of Si₀.₇₅Ge₀.₂₅": {"HSE06": ["+1"], "HISS": ["+1"], "TASK": ["+1"], "r²SCAN": ["+1"]}, "charge_states": [{"charge": "+1", "formation_energy_eV": {"HSE06": -0.23, "HISS": -0.47, "r²SCAN": 0.01}, "in_HSE06": {"net_spin_moment_mu_B": 0, "atoms": [{"atom": "As241", "bonds_angstrom": {"Si117": 2.418, "Si112": 2.423, "Si97": 2.424, "Si92": 2.424}, "bond_angles_degrees": [107.9, 108.8, 109.4, 110.1, 110.3, 110.3], "iao_charge": 0.02}], "new_bonds_angstrom": {"Si92–As241": 2.42, "Si97–As241": 2.42, "Si112–As241": 2.42, "Si117–As241": 2.42}, "largest_move_of_a_host_atom_angstrom": {"within 5 Å": 0.06, "beyond": 0.01}, "included_correction_for_periodic_images_eV": 0.05, "near_atoms_angstrom": {"As241": [0.0, 0.0, 0.0], "Si117": [0.63, -1.85, 1.43], "Si112": [-0.62, 1.86, 1.42], "Si97": [1.88, 0.6, -1.41], "Si92": [-1.87, -0.63, -1.41], "Si109": [-3.62, -1.23, 0.01], "Si110": [-1.25, 3.64, 0.01], "Si107": [3.65, 1.23, 0.02], "Si82": [1.22, 2.41, -2.75], "Ge106": [1.22, -3.66, -0.02], "Si90": [-2.45, 1.21, -2.75], "Si127": [2.45, -1.19, 2.76], "Si122": [1.24, 2.44, 2.75], "Si121": [-1.2, -2.42, 2.78], "Si130": [-2.41, 1.21, 2.79], "Si81": [-1.21, -2.44, -2.78], "Si87": [2.42, -1.24, -2.79]}}, "change of HSE06's formation energy in a cell of twice the area, eV": 0.0}], "charges_tried_and_not_held": {"HSE06": {"−1": "an electron lay in the stack's own empty states, wholly or in part"}, "r²SCAN": {"0": "an electron lay in the stack's own empty states, wholly or in part", "−1": "an electron lay in the stack's own empty states, wholly or in part"}}, "agreement_of_the_functionals": {"formation_energies_of_one_sign": "0 of 1"}, "run_times": ["r²SCAN relaxation in our DFT code (240 atoms): 38 s on 16 vCPUs (AMD EPYC).", "search of the defect's forms with the learned potential PET-MAD, 2 runs (240 atoms): 166 to 224 s each on 16 vCPUs (AMD EPYC).", "r²SCAN single point with a search for lower states in our DFT code (240 atoms): 121 s on 16 vCPUs (AMD EPYC).", "r²SCAN rough single points on the proposed forms in our DFT code, 2 runs (240 atoms): 32 to 130 s each on 16 vCPUs (AMD EPYC 9755, Intel Xeon 6975P-C).", "r²SCAN relaxation in our DFT code, 11 runs (240 atoms): 10 to 16 s each on one H100.", "relaxations with a learned potential, and not DFT, 2 runs (240 atoms): 6 to 9 s each on one shared H100.", "r²SCAN single point with a search for lower states in our DFT code (240 atoms): 12 s on one H100.", "HSE06 relaxation in our DFT code, 2 runs (240 to 480 atoms): 15 to 34 s each on one H200.", "HSE06 single point with a search for lower states in our DFT code (240 atoms): 36 s on one H200.", "HSE06 relaxation in our DFT code, 4 runs (240 to 480 atoms): 14 to 35 s each on one H100.", "HSE06 single point with a search for lower states in our DFT code (240 atoms): 39 s on one H100.", "HISS single point with a search for lower states in our DFT code (240 atoms): 55 s on one H100.", "HISS single point with a search for lower states in our DFT code (240 atoms): 59 s on one H200.", "TASK single point with a search for lower states in our DFT code (240 atoms): 12 s on one H100.", "TASK single point with a search for lower states in our DFT code (240 atoms): 140 s on 16 vCPUs (AMD EPYC)."]}